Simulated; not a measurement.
{"formula": "Ca4GeP4", "space_group": "P4_2/nmc", "property": "point defect", "of": {"defect": "Ge on P's site"}, "method": {"name": "HSE06 supercell at one k-point, with the atoms held where r²SCAN left them after a search in PBEsol, and corrected for its size", "program": "VASP 6.6.1, with our DFT code for the band gap and the permittivities, and pydefect 0.10.1 for the correction"}, "notes": ["Charges from +3 to −1 were calculated, in a supercell of 54 atoms whose images lie 10.4 Å apart. There, at one mean-value k-point, away from Γ, VASP relaxed 17 defect structures with PBEsol, and then, with r²SCAN, the best at each charge that the defect held. A relaxation stops, often at its first step in the second functional, once it is predicted to gain under 4 meV more in the first or 8 meV in the second, and that gain is counted. One that runs out of steps may have up to 50 meV left. The size correction (after Kumagai and Oba) uses a static permittivity of 15.6 to 17.4 by axis, from our DFT code's perturbation theory with r²SCAN. That functional gives this crystal a direct gap of only 0.42 eV, so the permittivity is a rough one, from a coarse k-mesh that avoids the points of high symmetry."], "caution": "Some of these results are doubtful; see the notes after them.", "values": {"host_band_gap_eV": 0.81}, "structure": {"origin_choice": 2, "cell": {"a": 8.295, "c": 6.191}, "sites": [["Ca", "8g", 0.25, 0.0184, 0.5696], ["Ge", "2a", 0.75, 0.25, 0.75], ["P", "8g", 0.25, 0.517, 0.0369]], "relaxed_in": "r²SCAN", "starting_structure": "a calculated one from the Alexandria database"}, "ground_state": {"method": "r²SCAN", "program": "our DFT code", "energy_above_hull_meV_per_atom": 26, "magnetic_order": "none"}, "notes_on_the_results": {"notes": ["VASP then ran HSE06 on five of the defect's structures and on the perfect cell, with the atoms held. Those are the states that were stable in r²SCAN or might become so, and the hybrid hasn't tested any other charge. The valence-band top is the perfect cell's highest level, moved by r²SCAN's step from its k-point to the true top, and the gap of 0.8 eV is HSE06's by our DFT code.", "As the Fermi level rises through the gap, the defect's charge seems to go from +3 to 0. (+3/0) isn't settled: at a charge of +2, its electron might trap itself in so polar a crystal, and no distortion that would trap it was calculated. Whatever that state's energy, the charges +3 and +1 cross 0.41 eV above the valence-band top and 0.40 eV below the conduction-band bottom. The charge of 0 may not be stable at all, since the state at a charge of +2 may lie lower. No negative state was found to be stable in the gap (though the crossing (0/−1) lies only 0.24 eV inside the conduction band).", "Counting from the valence-band top, the study from r²SCAN's energies, in the same gap, has (+3/+1) at 0.27 eV; (+1/0) at 0.29 eV.", "At a charge of 0, with one unpaired electron and 62% of the atoms' spin on one Ge, it has 1 Ge at 2.45 Å and 6 Ca at 2.98 to 3.29 Å, where P had 1 Ge at 2.34 Å and 6 Ca at 2.91 to 3.31 Å. At a charge of +3, it has 3 P at 2.38 to 2.53 Å and 2 Ca at 2.79 to 3.06 Å, where P had 1 Ge at 2.34 Å and 6 Ca at 2.91 to 3.31 Å (of which 4 Ca are now 3.32 to 5.26 Å away and 1 Ge is now 2.99 Å away), and lies 2.2 Å off the site, and one Ca atom has moved 0.8 Å away from the defect's site.", "Not every starting structure settled in the search for a distortion that traps a hole at a charge of −1, so a lower state at a charge of 0 may have been missed.", "These further numbers aren't settled. By HSE06's own states, at +3, +2, +1, 0 and −1, (+3/0) lies 0.37 eV above the valence-band top, and (+3/+2) lies 0.13 eV inside the conduction band.", "By a count of its electrons this Ge is a single acceptor, with a closed shell at a charge of −1. That misses being stable by no more than this method can err, so it may well be stable. No charge more positive than +3 was calculated, though it may reach one, so a level may be missing. At a charge of +3 it has moved so far that it is really an interstitial beside a vacancy. Only the nearest neighbours are listed, so longer bonds may be left out.", "In r²SCAN another spin lay about as low at a charge of +1. The hybrid wasn't run with that spin, so such a charge may be more stable than it seems here.", "The remaining notes are on the crystal's structure and ground state.", "The crystal lies 26 meV per atom above another structure of this formula, one built by analogy with a form of Ca₄SiP₄, in space group P-43n.", "In r²SCAN, a gap as narrow as this crystal's is often half the real one, or less."], "on_the_method": {"known_error": "This sort of defect wasn't checked systematically, but donors' levels deeper than 0.1 eV were 0.3 eV from measured ones on average, and anion vacancies' 0.5 eV."}}, "run_times": {"this_property": ["Our DFT code, r²SCAN single point (18 atoms, 24 k-points): 12 s on 4 vCPUs (AMD EPYC).", "Our DFT code, HSE06 single point with band energies (18 atoms, 54 k-points, bands at 2 k-points): 2.9 min on 16 vCPUs (AMD EPYC).", "Our DFT code, r²SCAN single point with band energies (18 atoms, 54 k-points, bands at 4 k-points): 13 s on 4 vCPUs (AMD EPYC).", "Our DFT code, r²SCAN DFPT permittivity and Born charges with their ground state (18 atoms, 36 k-points): 2.4 min on 16 vCPUs (AMD EPYC).", "Our DFT code, r²SCAN DFPT Γ-point phonons with their ground state (18 atoms, 36 k-points): 11 min on 16 vCPUs (AMD EPYC).", "pydefect, finite-size charge corrections, 23 runs: 2 to 3 s each on 4 vCPUs, summing to 47 s.", "Its runs, timed or not, include those on the perfect crystal, and the semilocal search for the defect's structures."]}}